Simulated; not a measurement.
{"conductor": "Cu (fcc)", "boundary": "Σ83 (735)[11-2] symmetric tilt boundary", "disorientation_deg": 42.7, "series": ["The resistance of grain boundaries in Cu (fcc): symmetric tilt about [11-2]", "The resistance of the Σ83 (735)[11-2] symmetric tilt boundary in cubic conductors"], "method": "Landauer transmission at zero bias between two semi-infinite perfect crystals, from plane-wave PAW DFT in our DFT code, in r²SCAN, PBEsol and LAK (the meta-GGA of Lebeda, Aschebrock and Kümmel), all on one structure. The junction's potential comes from a slab of 122 atoms, with about 15 Å or more of each crystal, k-points that span 38 Å or more, a Gaussian smearing of 0.1 eV and no search for lower electronic states. The program then solved that slab again with Fermi–Dirac occupations at 300 K, on k-points that it chose for an error of 1% in the resistance (384 inequivalent ones in r²SCAN, where the table of runs counts the first run's). Each crystal's potential comes from a bulk run of its own. The plane waves fade out smoothly around 450 eV in r²SCAN, 360 eV in PBEsol and 570 eV in LAK. The conductance per area, G, is averaged over the electrons' energies at 300 K, with the atoms at rest, and is summed over 835 inequivalent k-points in r²SCAN, which the program refined. With G₁ and G₂ the perfect crystals' ballistic conductances, the specific resistance is 1/G − (1/G₁ + 1/G₂)/2, a formula that takes the arriving electrons' directions to be randomised. 1 fΩ m² is 10⁻¹⁵ Ω m².", "structure_found_by": "The clean boundary is flat, ordered and at 0 K. 1,133 trials on interatomic potentials, ranked by the learned potential PET-MAD, proposed its forms. r²SCAN relaxed the best in a periodic bicrystal, whose boundaries are about 12 Å apart, and this is the lowest that ended soundly, or the simplest that ties with it. It was then set between two perfect crystals at r²SCAN's lattice, which were held at the offset of that bicrystal's grains, and r²SCAN relaxed the 18 Å between them again, in a slab with about 7 Å or more of each.", "tests": "On 15 ordered grain boundaries in 11 conductors, 25 Å of each crystal in the slab changed the resistance by at most 0.5%. Relaxing a region about 10 Å thicker around each of those boundaries changed its resistance by at most 2%. As a second code, SIESTA with TBtrans repeated 200 of our smaller ordered boundaries in PBEsol, on the same structures and by the same formula. Of those, 95 had a guest, and 183 were drawn at random. It gave no result on 2 more. Our DFT code's whole resistance differed from SIESTA's by a median 1.3%, and by at most 20%.", "lab_check": "This method missed its lab check. As a share of what measured polycrystals show for each boundary crossed, which is itself uncertain by up to twofold, the median resistance of clean coincidence boundaries was about 90% in Al, 20% in Cu and 20% in Ni. Against less certain measurements it was about 50% in Au and 80% in Mo. Aluminium's coherent twin resisted 9 times as much as in its one measurement, in each of two programs. Earlier studies by this method missed too, as real boundaries in bulk metals resisted more than the calculated ones.", "results": {"r²SCAN": {"specific_resistance_fOhm_m2": 0.196, "conductance_per_fOhm_m2": 0.9288, "perfect_crystal's_ballistic_conductance_per_fOhm_m2": 1.14, "percent_of_channels_reflected": 18.2, "program's_estimate_of_the_k_sum's_error_in_the_conductance_percent": 0.5}, "PBEsol": {"specific_resistance_fOhm_m2": 0.193, "conductance_per_fOhm_m2": 0.932, "perfect_crystal's_ballistic_conductance_per_fOhm_m2": 1.14, "percent_of_channels_reflected": 18.0, "program's_estimate_of_the_k_sum's_error_in_the_conductance_percent": 0.5}, "LAK": {"specific_resistance_fOhm_m2": 0.202, "conductance_per_fOhm_m2": 0.9224, "perfect_crystal's_ballistic_conductance_per_fOhm_m2": 1.13, "percent_of_channels_reflected": 18.7, "program's_estimate_of_the_k_sum's_error_in_the_conductance_percent": 0.5}}, "range_across_methods_as_percent_of_their_mean": 4.7, "resistivity_that_one_such_boundary_across_a_line_every_10_nm_would_add_uOhm_cm": {"r²SCAN": 1.96, "PBEsol": 1.93, "LAK": 2.02}, "the_boundary": {"about": "In r²SCAN, for the clean boundary in the periodic bicrystal. A bond joins atoms within 3.05 Å. An atom is disturbed if its neighbours lie, as a root mean square, over a tenth of the shortest bond from their places in either grain.", "lattice_constants_A": [3.576, 3.576, 3.576], "energy_J_m2": 0.988, "excess_volume_A3_per_A2": 0.28, "repeat's_area_A2": 29.1, "the_boundary's_plane_is": "no mirror or glide plane", "disturbed_atoms_per_nm2": 41.2, "net_bonds_missing_per_nm2": 24.0, "shortest_distances_A": {"bicrystal": {"Cu–Cu": 2.29}, "bulk": {"Cu–Cu": 2.53}}}, "its_electrons": {"method": "r²SCAN", "percent_reflected_at_0.15_eV_below_the_Fermi_level_at_it_and_0.15_eV_above": [18, 18, 19], "least_and_most_Bader_charge_e": {"between_the_crystals": {"Cu": [-0.09, 0.04]}, "in_the_lower_crystal": {"Cu": 0.0}}}, "structure": {"repeat_in_the_plane_A": [[4.3793, 0.0, 0.0], [-0.7299, 6.6495, 0.0]], "lower_crystal": {"fills_the_heights_below_A": 3.062, "vectors_A": [[4.3793, 0.0, 0.0], [-0.7299, 6.6495, 0.0], [2.1896, -1.2017, 0.3925]], "atoms_A": [["Cu", 0.248, 0.961, 6.005]]}, "atoms_between_A": [["Cu", 3.168, 2.724, 3.254], ["Cu", 0.981, 1.522, 3.652], ["Cu", 3.171, 0.32, 4.044], ["Cu", 0.251, 5.772, 4.427], ["Cu", 2.435, 4.565, 4.824], ["Cu", 0.248, 3.361, 5.216], ["Cu", 2.445, 2.163, 5.614], ["Cu", 0.255, 0.965, 6.009], ["Cu", 1.708, 6.41, 6.402], ["Cu", -0.481, 5.208, 6.764], ["Cu", 1.701, 3.999, 7.175], ["Cu", 3.904, 2.798, 7.592], ["Cu", 1.728, 1.613, 7.976], ["Cu", 3.903, 0.41, 8.345], ["Cu", 0.963, 5.822, 8.748], ["Cu", 3.188, 4.644, 9.079], ["Cu", 0.949, 3.444, 9.565], ["Cu", 3.199, 2.223, 10.046], ["Cu", 1.01, 1.05, 10.271], ["Cu", 2.387, 6.471, 10.629], ["Cu", 0.233, 5.372, 11.269], ["Cu", 2.445, 4.164, 11.281], ["Cu", 4.217, 0.969, 12.33], ["Cu", 2.019, 2.078, 12.445], ["Cu", -0.175, 3.382, 12.846], ["Cu", 1.908, 4.594, 13.464], ["Cu", -0.266, 5.743, 13.738], ["Cu", 2.656, 0.317, 14.128], ["Cu", 0.514, 1.542, 14.547], ["Cu", 2.692, 2.719, 14.872], ["Cu", 0.466, 3.923, 15.326], ["Cu", 2.668, 5.135, 15.738], ["Cu", 0.48, 6.331, 16.096], ["Cu", 3.403, 0.891, 16.483], ["Cu", 1.219, 2.092, 16.883], ["Cu", 3.395, 3.284, 17.269], ["Cu", 1.206, 4.488, 17.677], ["Cu", 3.401, 5.693, 18.066], ["Cu", 1.942, 0.244, 18.448], ["Cu", 4.131, 1.445, 18.843], ["Cu", 1.941, 2.646, 19.243], ["Cu", -0.251, 3.846, 19.63], ["Cu", 1.941, 5.051, 20.025], ["Cu", -0.246, 6.251, 20.417], ["Cu", 2.673, 0.801, 20.806], ["Cu", 0.482, 2.004, 21.201]], "upper_crystal": {"fills_the_heights_above_A": 21.395, "vectors_A": [[-4.3793, 0.0, 0.0], [0.7299, -6.6495, 0.0], [-2.1896, 1.2017, 0.3925]], "atoms_A": [["Cu", 3.402, 5.688, 18.059]]}}, "run_times": ["r²SCAN relaxation between two leads, in our DFT code (82 atoms): 14 s on one H200.", "r²SCAN transmission in our DFT code (122 atoms): 382 s on one H200.", "PBEsol transmission in our DFT code (122 atoms): 228 s on one H200.", "LAK transmission in our DFT code (122 atoms): 1,170 s on one H200."]}